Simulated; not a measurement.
{"step": "CH3CH2O* → CH3CHO* + H*", "face": "Mo(110)", "about": "Part of a network of reactions for the thermal atomic layer deposition of Mo on itself. The slab was cut from the crystal at rev-vdW-DF2's lattice (a = 3.149 Å), and is 6.7 Å thick, with its lowest 50% of atoms held. In rev-vdW-DF2's tests of this slab with Cl, CO and an adatom, a finer k-mesh than the energies' moved an energy of adsorption by up to 0.03 eV (1.5%), a wider cell (where the site was the same) by 0.02 eV (0.8%), and more held layers by 0.02 eV (0.9%), where the percentages are of those energies' mean size. ", "method": "Plane-wave PAW DFT in our DFT code. rev-vdW-DF2 made the structures and vibrations, from starts that learned potentials proposed, and r²SCAN+rVV10, optB88-vdW and RPBE are single points on those structures. optB88-vdW is close kin to rev-vdW-DF2, so their agreement shows little, and RPBE has no dispersion, so it binds large fragments too weakly. A star marks what is adsorbed. Each fragment is alone in its cell on a clean face, where a film that grows is crowded and rough. Energies are electronic, with no zero-point energy unless they say so. The slab is Mo64, with its lowest 32 atoms held, in a cell of 1.12 nm² by 25 Å, with a dipole correction. Its k-mesh is 2×2 shifted for structures and 3×3 for energies, which are extrapolated from a Gaussian smearing of 0.2 eV. Each energy had a search for lower electronic states. rev-vdW-DF2's also tested for a magnet, and the other methods have spin only where it found one. Wavenumbers are with the slab held still, so by the reduced mass the stretch of a bond to one of its atoms is too low, by up to about half where that atom is much the lighter. Reactants and products are each at their lowest found, and apart, from runs that aren't among those timed here. Atoms count as bonded within 1.22 times the sum of their covalent radii plus 0.1 Å, and hollows of different stacking aren't told apart.", "search": "The learned potential PET-MAD began 18 scans and 40 guesses with the bonds half made, and refined the lowest, which it also tried at 24 other places. Another learned potential climbed from 32 copies of the lowest tops. DFT tried 3 of the lowest paths, and a lower one may exist. Moves between sites and conformers are taken to be faster than the step. One calculator jumped between all these structures, which is the likely cause of any warning on its trajectory's energy.", "known_errors": ["Against 15 barriers of small molecules on Ru, Rh, Ir and NiAl, derived from measurements (three are those of functionals that match molecular beams, one of them RPBE), the mean absolute error was 0.41 eV (46% of the mean size) in rev-vdW-DF2, 0.50 (55%) in r²SCAN+rVV10, 0.35 (39%) in optB88-vdW and 0.16 (18%) in RPBE. On average rev-vdW-DF2 put the 7 from the gas 0.56 eV (77%) too low, the 5 splittings on the surface 0.29 eV (31%) too low and the 3 recombinations 0.28 eV (22%) too high. In rev-vdW-DF2, 29 differences between them of over 0.2 eV (0.87 on average) were 58% off, and 86% had the right sign. So rev-vdW-DF2 missed our pass mark (0.2 eV and 25%, with differences under 50% off and 85% right in sign). RPBE met it. Trends between faces are barely tested. No measured case had a halogen, a precursor or a large ligand, or was on Mo or a silicide.", "A random 162 steps were searched again on PET-MAD alone, about three times as hard and from another seed. In rev-vdW-DF2 its top was over 0.1 eV lower (about 14% of a typical barrier) in 24, and that much higher in 11. Only 10 of the lower ones were converged saddles that lead to the products, and those were at most 0.5 eV lower.", "As a test of the program alone, VASP made r²SCAN+rVV10 single points on the same structures for 1099 steps of smaller fragments without spin. Its barriers differed from our DFT code's by a mean 0.004 eV (0.6% of their mean size), and by at most 0.03."], "outcome": "The top is a saddle that was converged on DFT's forces, with a negative curvature along its mode. DFT relaxations from its two sides gave the structures before and after it. Those could stop at 0.05 eV/Å, so either may be a shelf and no true minimum.", "top_above_the_reactants_eV": {"rev-vdW-DF2": 0.8, "r²SCAN+rVV10": 0.82, "optB88-vdW": 0.89, "RPBE": 0.93, "range": "0.13 eV, 15% of their mean size (0.09 eV without RPBE)"}, "reaction_energy_eV": {"rev-vdW-DF2": -0.13, "r²SCAN+rVV10": -0.21, "optB88-vdW": -0.01, "RPBE": 0.03, "range": "0.24 eV, of values near zero (0.20 eV without RPBE)", "signs": "too near zero to tell"}, "rates": {"about": "By transition-state theory, at kT/h over the highest in free energy of the top and the two sides, with no tunnelling, diffusion or count of equivalent paths. Where two fragments meet, a constant is per site, and is to be multiplied by both coverages. The adsorbate's atoms vibrate harmonically on a rigid slab, with imaginary modes and those under 50 cm⁻¹ raised to that, which understates the entropy of what is loosely bound.", "°C": [200, 300, 400], "forward": {"rev-vdW-DF2_zero_point_change_to_the_top_eV": -0.19, "rev-vdW-DF2_prefactor_over_the_top_at_300_°C_per_s": "2.9e+12", "log10_rate_constant_per_s": {"rev-vdW-DF2": [5.9, 7.1, 8.0], "r²SCAN+rVV10": [5.8, 7.0, 7.9], "optB88-vdW": [4.9, 6.3, 7.3], "RPBE": [4.6, 6.0, 7.0], "range": [1.3, 1.1, 1.0], "range_without_RPBE": [1.0, 0.8, 0.7]}}, "backward": {"rev-vdW-DF2_zero_point_change_to_the_top_eV": 0.01, "rev-vdW-DF2_prefactor_over_the_top_at_300_°C_per_s": "1.3e+13", "log10_rate_constant_per_s": {"rev-vdW-DF2": [3.0, 4.8, 6.1], "r²SCAN+rVV10": [2.0, 4.0, 5.4], "optB88-vdW": [3.3, 5.0, 6.3], "RPBE": [3.3, 5.1, 6.3], "range": [1.3, 1.1, 0.9], "range_without_RPBE": [1.3, 1.0, 0.9]}}}, "in_rev-vdW-DF2": {"apart": {"CH3CH2O*": "O to 3 Mo", "CH3CHO*": "C to 3 Mo; H to 1 Mo; O to 2 Mo", "H*": "H to 3 Mo"}, "along_the_path": {"before": {"eV_against_the_top_on_the_structures_mesh": -0.76, "parting_C5–H6_Å": 1.1, "bonded": "O to 3 Mo"}, "top": {"eV_against_the_top_on_the_structures_mesh": 0.0, "parting_C5–H6_Å": 1.56, "bonded": "C to 1 Mo; H to 1 Mo; O to 3 Mo"}, "after": {"eV_against_the_top_on_the_structures_mesh": -0.62, "parting_C5–H6_Å": 2.56, "bonded": "C to 1 Mo; H to 3 Mo; O to 3 Mo"}}, "at_the_top": {"bonds_to_the_slab_Å": {"C5–Mo(s)": [2.32], "H6–Mo(s)": [1.81], "O8–Mo(s)": [2.17, 2.19, 2.28]}, "own_bonds_Å": {"C1–H2": 1.1, "C1–H3": 1.1, "C1–H4": 1.11, "C1–C5": 1.5, "C5–H7": 1.1, "C5–O8": 1.41}, "bader_charge_e": -0.81, "bader_charges_e": {"C1": 0.03, "H2": 0.03, "H3": 0.03, "H4": 0.0, "C5": 0.35, "H6": -0.17, "H7": 0.06, "O8": -1.13}, "work_function_eV": {"clean": 4.84, "with_it": 4.24}, "d_band_centre_of_the_bonded_atoms_when_clean_eV": -0.21, "largest_move_of_a_slab_atom_Å": 0.13, "wavenumbers_cm-1": "948i 86 114 196 229 262 313 362 482 550 817 896 1017 1078 1108 1292 1354 1403 1422 1727 2871 2970 3000 3021", "structure_Å": "C1 0.00 0.00 3.26; H2 -0.82 -0.27 3.94; H3 0.86 0.35 3.84; H4 0.31 -0.91 2.70; C5 -0.46 1.07 2.31; H6 0.93 1.14 1.60; H7 -0.68 2.04 2.77; O8 -1.52 0.66 1.48; Mo(s) 0.02 1.60 0.10; Mo(s) -1.75 -1.01 0.07; Mo(s) -2.80 1.66 0.04"}}, "run_times": ["a search for a fragment's poses with the learned potential PET-MAD (72 atoms): 325 s on 16 vCPUs (AMD EPYC).", "a search for a step's saddles with the learned potential PET-MAD (72 atoms): 625 s on 16 vCPUs (AMD EPYC).", "rev-vdW-DF2 search for a saddle and its ends in our DFT code, with the learned potential PET-MAD choosing the steps (72 atoms): 1,240 s on 16 vCPUs (AMD EPYC).", "rev-vdW-DF2 relaxation of a slab in our DFT code (64 atoms): 29 s on 16 vCPUs (AMD EPYC).", "rev-vdW-DF2 single point on a slab in our DFT code, with a search for lower electronic states, 3 runs (64 to 72 atoms): 20 to 413 s each on 16 vCPUs (AMD EPYC).", "r²SCAN+rVV10 single point on a slab in our DFT code, with a search for lower electronic states, 2 runs (64 to 72 atoms): 166 to 192 s each on 16 vCPUs (AMD EPYC).", "optB88-vdW single point on a slab in our DFT code, with a search for lower electronic states, 2 runs (64 to 72 atoms): 41 to 65 s each on 16 vCPUs (AMD EPYC).", "RPBE single point on a slab in our DFT code, with a search for lower electronic states, 2 runs (64 to 72 atoms): 42 to 45 s each on 16 vCPUs (AMD EPYC).", "searches for saddles and their ends with a learned potential, and not DFT (72 atoms): 17 s on one shared H100.", "rev-vdW-DF2 force constants of an adsorbate by finite differences in our DFT code, 2 runs (72 atoms): 451 to 520 s each on 16 vCPUs (AMD EPYC)."]}